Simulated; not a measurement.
{"formula": "SrAu8Zn4", "space_group": "I4/mmm", "property": "Mössbauer parameters", "of": {"nucleus": "197Au"}, "method": {"name": "r²SCAN", "program": "dft", "known_error": "Those of linear gold(I) were 11 to 38% too small, and those of square-planar gold(III) up to 1.9 mm/s off, most of all where the measured one is near zero."}, "notes": ["Spin–orbit coupling is left out, which can move the gradients at and beside Au. In our tests it moved some heavy elements' by next to nothing, and Bi's in Bi₂Se₃ by over half."], "caution": "Some of these results are doubtful; see the notes after them.", "values": {"sites": {"Au1": {"isomer_shift_mm_per_s": null, "quadrupole_splitting_mm_per_s": 1.12, "Vzz_1e21_V_per_m2": 10.4, "asymmetry": 0.24, "Vzz_axis": "at right angles to c (along its bonds to Au and Sr)"}, "Au2": {"isomer_shift_mm_per_s": null, "quadrupole_splitting_mm_per_s": -0.95, "Vzz_1e21_V_per_m2": -8.8, "asymmetry": 0.29, "Vzz_axis": "at right angles to c"}}}, "structure": {"cell": {"a": 9.247, "c": 5.401}, "sites": [["Sr", "2a", 0, 0, 0], ["Au", "8i", 0.338, 0, 0], ["Au", "8j", 0.2785, 0.5, 0], ["Zn", "8f", 0.25, 0.25, 0.25]], "relaxed_in": "r²SCAN", "starting_structure": "a calculated one from the Alexandria database"}, "ground_state": {"method": "r²SCAN", "program": "dft", "energy_above_hull_meV_per_atom": 0, "magnetic_order": "none"}, "notes_on_the_results": {"notes": ["The parameters are for atoms at rest. Velocities are for the γ ray of 77.3 keV. The splitting has the sign of eQVzz, for the ground level's tabulated quadrupole moment Q of +547 mb (Stone, IAEA, INDC(NDS)-0833, 2021). A site's number counts its element's sites in the structure's order.", "At Au1 the isomer shift comes out as +1.87 mm/s.", "At Au1, a coarser mesh of k-points changes the quadrupole splitting by 0.06 mm/s.", "At Au2 the isomer shift comes out as +1.81 mm/s.", "At Au2, a coarser mesh of k-points changes the quadrupole splitting by 0.06 mm/s.", "By Löwdin's projections in the DFT code, Au1's d orbitals hold 9.78 electrons, and dxy + dx²−y² − (dxz + dyz)/2 − dz² is 0.00, with z along the axis of Vzz; Au2's d orbitals hold 9.76 electrons, and dxy + dx²−y² − (dxz + dyz)/2 − dz² is +0.02, with z along the axis of Vzz. These counts move charge from anions to cations, so they compare only between sites with like neighbours, and to about 0.03 electron. A positive imbalance makes Vzz more positive, but uneven p orbitals, which aren't counted, often outweigh it.", "The isomer shift is against a source in Pt, from the density at the nucleus by a straight line that is fitted to the measured shifts of 12 sites. It misses those by nearly a fifth of their range, so the shift isn't given as a value."]}, "run_times": {"this_property": ["r²SCAN single point with electric field gradients (13 atoms, 864 k-points): 69 s on 4 vCPUs (Intel Xeon).", "r²SCAN single point with electric field gradients on a coarser k-mesh as a check (13 atoms, 384 k-points): 63 s on 4 vCPUs (Intel Xeon).", "r²SCAN single point (13 atoms, 384 k-points): 29 s on 4 vCPUs (AMD EPYC).", "Together these used 11 vCPU-minutes."]}}